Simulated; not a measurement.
{"formula": "AgScS2", "space_group": "P-3m1", "property": "point defect", "of": {"defect": "Sc on Ag's site"}, "method": {"name": "HSE06 supercell at one k-point, with the atoms held where r²SCAN left them after a search in PBEsol, and corrected for its size", "program": "VASP 6.6.1, with our DFT code for the band gap and the permittivities, and pydefect 0.10.1 for the correction"}, "notes": ["Charges from +2 to 0 were calculated, in a supercell of 48 atoms whose images lie 9.8 Å apart. There, at one mean-value k-point, away from Γ, VASP relaxed ten defect structures with PBEsol, and then, with r²SCAN, the best at each charge that the defect held. A relaxation stops, often at its first step in the second functional, once it is predicted to gain under 4 meV more in the first or 8 meV in the second, and that gain is counted. One that runs out of steps may have up to 50 meV left. The size correction (after Kumagai and Oba) uses a static permittivity of 15 to 30 by axis.", "VASP then ran HSE06 on four of the defect's structures and on the perfect cell, with the atoms held. Those are the states that were stable in r²SCAN or might become so, with any other spin that lay lowest in PBEsol but that neither of the two could hold, and the hybrid hasn't tested any other charge. The valence-band top is the perfect cell's highest level, moved by r²SCAN's step from its k-point to the true top, and the gap of 1.9 eV is HSE06's by our DFT code.", "Where Sc has a partly filled d or f shell, its levels are less sure, since its structures and spins come from semilocal functionals, and a hybrid too can misplace such a shell.", "Only the nearest neighbours are listed, so longer bonds may be left out.", "The remaining notes are on the crystal's structure and ground state.", "r²SCAN puts Cu's and Ag's filled d levels too high, so such a compound's gap is typically 0.6 to 1.1 eV too narrow, and can close."], "caution": "Some of these results are doubtful; see the notes after them.", "values": {"host_band_gap_eV": 1.94, "stable_charges": null, "transition_levels": [{"charges": "+2/+1", "above_valence_band_eV": null, "below_conduction_band_eV": null}, {"charges": "+1/0", "above_valence_band_eV": null, "below_conduction_band_eV": null}]}, "structure": {"cell": {"a": 3.718, "c": 6.434}, "sites": [["Ag", "1a", 0, 0, 0], ["Sc", "1b", 0, 0, 0.5], ["S", "2d", "1/3", "2/3", 0.2739]], "relaxed_in": "r²SCAN", "starting_structure": "a calculated one from the Open Quantum Materials Database"}, "ground_state": {"method": "r²SCAN", "program": "our DFT code", "energy_above_hull_meV_per_atom": 0, "magnetic_order": "none"}, "notes_on_the_results": {"notes": ["As the Fermi level rises through the gap, the defect's charge seems to go from +2 to +1, then 0. (+2/+1) isn't settled: at a charge of +1, the study in r²SCAN, with self-interaction taken out, traps its electron, and the hybrid binds it less than that study does, and by under 0.6 eV if at all, on a structure from that study. (+1/0) isn't settled: at a charge of +1, the study in r²SCAN, with self-interaction taken out, traps its electron, and the hybrid binds it less than that study does, and by under 0.6 eV if at all, on a structure from that study. It isn't known whether the defect can turn negative.", "Counting from the valence-band top, the study from r²SCAN's energies, in the same gap, has (+2/+1) at 1.56 eV; (+1/0) not settled.", "At a charge of +2, it has 6 S at 2.65 Å and 2 Sc at 3.36 Å, where Ag had 6 S at 2.78 Å and 2 Sc at 3.22 Å.", "These further numbers aren't settled. A state at a charge of +1 isn't counted, since a carrier is bound less than in r²SCAN with its self-interaction taken out. If it is counted, then by HSE06's own states, at +2, +1 and 0, (+2/+1) lies 0.28 eV below the conduction-band bottom, and (+1/0) lies 0.28 eV inside the conduction band. The energy of so spread an electron depends on the cell. At its one k-point, the perfect crystal's lowest empty level lies 0.50 eV above the conduction-band bottom, and the electron gains up to 0.14 eV by exchange with itself.", "Another form of this crystal is 4 meV per atom lower, so this one may be unstable to a distortion that this supercell can't hold."], "on_the_method": {"known_error": "This sort of defect wasn't checked systematically, but donors' levels deeper than 0.1 eV were 0.3 eV from measured ones on average, and anion vacancies' 0.5 eV."}}, "run_times": {"this_property": ["Our DFT code, r²SCAN single point (4 atoms, 144 k-points): 7 s on 4 vCPUs (Intel Xeon).", "Our DFT code, HSE06 single point with band energies (4 atoms, 243 k-points, bands at 3 k-points): 30 s on 16 vCPUs (Intel Xeon).", "Our DFT code, r²SCAN single point with band energies (4 atoms, 288 k-points, bands at 4 k-points): 8 s on 4 vCPUs (Intel Xeon).", "Our DFT code, r²SCAN DFPT Γ-point phonons, permittivity and Born charges with their ground state (4 atoms, 243 k-points, further k-points of its own for the field's response): 41 s on 4 vCPUs (AMD EPYC).", "Our DFT code, r²SCAN DFPT Γ-point phonons with their ground state (4 atoms, 972 k-points): 13 s on 16 vCPUs (AMD EPYC).", "pydefect, finite-size charge corrections, 14 runs: 2 to 3 s each on 4 vCPUs (AMD EPYC), summing to 29 s.", "Its runs, timed or not, include those on the perfect crystal, and the semilocal search for the defect's structures."]}}